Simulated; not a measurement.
{"formula": "K2Ca4USi4O16", "space_group": "P-1", "property": "dielectric response", "method": {"name": "r²SCAN perturbation theory, at 0 K", "program": "dft", "known_error": "In our tests against measurements, in r²SCAN, electronic permittivities under 5, in transition metals' compounds, were typically 10% off (4 crystals), and static ones under 20 were 4% off (85, mostly measured at room temperature), but no tested crystal had Pa or a heavier actinide."}, "notes": ["The indices and the reflectance, at normal incidence, hold well below the gap and above the vibrations, and the polarisability is by Clausius and Mossotti's relation. A single permittivity is a mean over directions, and the single index and the reflectance follow from the mean electronic permittivity. The principal indices are listed lowest first, and the birefringence is their spread.", "Tensors have x along a and y in the plane of a and b, and a Born tensor is that of the atom at its site's listed position, with a row for each direction of the field. An element's sites are numbered in the structure's order.", "The listed frequencies are harmonic, at Γ and transverse, with each degenerate set given once. Stability away from Γ wasn't calculated.", "The values leave out spin–orbit coupling.", "The remaining notes are on the crystal's structure and ground state.", "Where empty 5f levels set the gap, that in r²SCAN can be far narrower than a hybrid functional's, and we haven't tested it against measurement.", "With spin–orbit coupling a gap in r²SCAN is usually too narrow, so it needn't be nearer the real one than the gap without."], "values": {"static_permittivity": 8.78, "electronic_permittivity": 2.85, "ionic_permittivity": 5.93, "refractive_index": 1.69, "principal_refractive_indices": [1.667, 1.677, 1.724], "birefringence": 0.057, "reflectance_below_the_gap": 0.066, "electronic_polarisability_Å3_per_formula_unit": 35.7, "static_permittivity_tensor": [[9.73, 0.75, -0.19], [0.75, 8.75, 0.68], [-0.19, 0.68, 7.87]], "electronic_permittivity_tensor": [[2.81, 0.01, -0.05], [0.01, 2.8, 0.03], [-0.05, 0.03, 2.96]], "born_charges_e": [{"site": "K", "mean": 1.21, "tensor": [[1.28, -0.05, 0.05], [-0.05, 1.24, -0.09], [0.06, -0.06, 1.09]]}, {"site": "Ca1", "mean": 2.48, "tensor": [[2.43, -0.01, 0.17], [-0.01, 2.35, -0.11], [0.03, -0.03, 2.65]]}, {"site": "Ca2", "mean": 2.34, "tensor": [[2.49, -0.07, -0.06], [-0.06, 2.42, 0.01], [-0.05, -0.02, 2.13]]}, {"site": "U", "mean": 5.0, "tensor": [[4.85, -0.32, 0.15], [-0.23, 4.56, -0.07], [-0.15, 0.35, 5.6]]}, {"site": "Si1", "mean": 3.18, "tensor": [[2.79, 0.14, -0.05], [0.21, 3.27, 0.68], [0.08, 0.11, 3.47]]}, {"site": "Si2", "mean": 3.26, "tensor": [[3.13, 0.42, -0.52], [0.2, 3.08, -0.08], [-0.08, -0.25, 3.57]]}, {"site": "O1", "mean": -1.88, "tensor": [[-2.22, 0.13, 0.38], [0.14, -1.62, -0.17], [0.41, -0.02, -1.8]]}, {"site": "O2", "mean": -1.92, "tensor": [[-1.0, -0.12, -0.14], [-0.15, -2.49, -1.21], [-0.09, -1.06, -2.27]]}, {"site": "O3", "mean": -1.57, "tensor": [[-1.56, 0.52, -0.92], [0.52, -1.01, 0.55], [-0.91, 0.55, -2.14]]}, {"site": "O4", "mean": -1.85, "tensor": [[-2.01, 0.17, -0.2], [0.15, -1.74, 0.19], [-0.25, 0.26, -1.8]]}, {"site": "O5", "mean": -1.96, "tensor": [[-2.11, -0.45, 1.19], [-0.41, -1.27, 0.61], [1.07, 0.52, -2.51]]}, {"site": "O6", "mean": -1.83, "tensor": [[-1.86, 0.19, -0.24], [0.23, -1.78, 0.1], [-0.29, 0.15, -1.86]]}, {"site": "O7", "mean": -1.94, "tensor": [[-1.9, 0.25, 0.3], [0.26, -2.02, -0.28], [0.21, -0.32, -1.9]]}, {"site": "O8", "mean": -2.02, "tensor": [[-1.89, -0.96, -0.05], [-0.92, -2.73, -0.16], [-0.1, -0.01, -1.43]]}], "infrared_active_frequencies_cm-1": [50, 69, 84, 111, 119, 136, 147, 158, 167, 192, 195, 208, 210, 223, 230, 244, 261, 269, 296, 302, 314, 336, 383, 401, 439, 451, 461, 493, 526, 563, 663, 784, 836, 908, 926, 930, 953, 962, 1058], "permittivity_that_each_adds": [0.6, 0.4, 0.18, 0.21, 0.2, 0.03, 0.1, 0.2, 0.09, 0.41, 0.06, 0.26, 0.27, 0.09, 0.18, 0.15, 0.38, 0.25, 0.52, 0.02, 0.09, 0.01, 0.05, 0.12, 0.04, 0.13, 0.15, 0.04, 0.03, 0.05, 0.01, 0.06, 0.13, 0.1, 0.08, 0.07, 0.11, 0.01, 0.05], "other_optical_frequencies_cm-1": [58, 88, 98, 111, 119, 132, 150, 163, 168, 183, 197, 209, 216, 227, 235, 248, 262, 272, 280, 288, 319, 353, 369, 425, 440, 452, 462, 502, 523, 566, 661, 706, 829, 919, 932, 950, 964, 1047, 1059], "highest_polar_longitudinal_frequency_cm-1": 1099}, "structure": {"cell": {"a": 6.644, "b": 6.693, "c": 9.689, "alpha": 98.32, "beta": 93.77, "gamma": 112.22}, "sites": [["K", "2i", 0.3287, 0.6811, 0.9578], ["Ca", "2i", 0.2257, 0.9676, 0.3878], ["Ca", "2i", 0.2592, 0.5148, 0.5725], ["U", "1a", 0, 0, 0], ["Si", "2i", 0.2445, 0.4787, 0.2648], ["Si", "2i", 0.3268, 0.0827, 0.7116], ["O", "2i", 0.0797, 0.5533, 0.3545], ["O", "2i", 0.1433, 0.3491, 0.1043], ["O", "2i", 0.1608, 0.9293, 0.1354], ["O", "2i", 0.1625, 0.155, 0.6202], ["O", "2i", 0.257, 0.0207, 0.8631], ["O", "2i", 0.3527, 0.3564, 0.3605], ["O", "2i", 0.3748, 0.8942, 0.6125], ["O", "2i", 0.439, 0.7046, 0.2384]], "relaxed_in": "r²SCAN", "starting_structure": "a measured one from the Crystallography Open Database"}, "ground_state": {"method": "r²SCAN", "program": "dft", "energy_above_hull_meV_per_atom": 3, "magnetic_order": "none"}, "notes_on_the_results": {"notes": ["Of the 5.93 that the ions add to the mean permittivity, 0.60 comes from the vibration at 50 cm⁻¹ (kinetic energy 47% K, 25% O and 15% Ca) and 0.52 from that at 296 cm⁻¹ (50% Ca and 41% O). The polar vibrations' mean frequency, weighted by what each adds and taken over inverse squares, is 115 cm⁻¹.", "The lowest optical vibration's kinetic energy is 47% K, 25% O and 15% Ca, and the highest one's 83% O and 17% Si.", "The structure's symmetry forbids piezoelectricity."]}, "run_times": {"this_property": ["r²SCAN DFPT Γ-point phonons, permittivity and Born charges with their ground state (27 atoms, 48 k-points, 4×4×4 k-mesh for the field's response in a reduced basis): 44 min on 16 vCPUs (AMD EPYC)."]}}